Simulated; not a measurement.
{"formula": "HfTe4", "space_group": "P4/mcc", "property": "electron–phonon coupling and superconductivity", "method": {"name": "Harmonic phonons and their coupling to the electrons by linear response in r²SCAN, without spin–orbit coupling, and then the isotropic Eliashberg equations, with an assumed μ* of 0.13, the conventional value (arXiv:cond-mat/9604124), which we take at the phonons' root mean square energy", "program": "dft", "known_error": "In our tests on 39 superconductors it gave 0.3 to 5.5 times the measured transition temperature, and typically 1.3 times, on 20 its λ was typically 1.5 times the value inferred from experiment, and a few metals that hardly superconduct, or don't, got transitions of up to 12 K."}, "notes": ["The mesh of phonons stands for a supercell 12 Å wide. The electrons' smearing of 0.4 eV, with which the phonons were calculated, can hide a weak charge-density wave. For the sums over the Fermi surface, the phonons and their coupling were interpolated onto a much denser mesh.", "With an eighth of the points on the mesh for the Fermi surface, λ comes out within 1%. The full mesh's density of states is within 3% of the converged one. The phonons' own mesh wasn't refined. At q = (0, 0, 0.5), q = (0.5, 0, 0) and q = (0.5, 0.5, 0.5) in the reciprocal axes of the cell that is given, where a distortion would double the primitive cell, the phonons are merely interpolated, so an instability there could be missed.", "A transition temperature of zero means that none was found down to 0.1 K."], "caution": "Some of these results are doubtful; see the notes after them.", "structure": {"cell": {"a": 6.577, "c": 7.235}, "sites": [["Hf", "2a", 0, 0, 0.25], ["Te", "8m", 0.1396, 0.331, 0]], "relaxed_in": "r²SCAN+rVV10", "starting_structure": "a calculated one, made by putting other elements into a structure from the Materials Project or the Crystallography Open Database and relaxing it with the learned potential PET-OMat"}, "values": {"electron_phonon_coupling_lambda": 0.17, "lambda_by_the_element_that_moves": {"Hf": 0.04, "Te": 0.14}, "three_lowest_branches_share_of_lambda_percent": 33, "most_strongly_coupled_share_of_the_zone_that_gives_half_of_lambda_percent": 31, "superconducting_temperature_K": 0.0, "superconducting_temperature_at_other_mu_star_K": {"0.10": 0, "0.16": 0}, "superconducting_temperature_anisotropic_K": 0.0, "sommerfeld_coefficient_with_phonon_enhancement_mJ_per_K2_per_mol_of_formula_units": 1.6, "states_of_both_spins_at_fermi_level_per_eV_per_atom": 0.12, "plasma_energy_eV": 1.7, "root_mean_square_fermi_speed_1e6_m_per_s": 0.55, "coupling_weighted_logarithmic_mean_phonon_energy_meV": 9.1, "coupling_weighted_root_mean_square_phonon_energy_meV": 11, "lambda_times_mean_square_phonon_energy_meV2": 23, "phonon_energy_below_which_half_of_lambda_lies_meV": 8.8, "highest_phonon_energy_meV": 21}, "ground_state": {"method": "r²SCAN+rVV10", "program": "dft", "energy_above_hull_meV_per_atom": 20, "magnetic_order": "none"}, "notes_on_the_results": {"notes": ["The values aren't for the structure given, but for the one to which it relaxes again in r²SCAN without dispersion forces, where its volume is 3.3% larger.", "The density of states is averaged over much less than 0.1 eV, and a mean over that range differs from it."]}, "run_times": {"this_property": ["r²SCAN single point, 2 runs (10 atoms): 8 s (36 k-points) and 36 s (288 k-points) on 4 vCPUs (Intel Xeon).", "r²SCAN relaxation (10 atoms, 128 k-points, 6 steps): 36 s on 4 vCPUs (Intel Xeon 6975P-C).", "r²SCAN DFPT electron–phonon coupling with its ground state, Boltzmann resistivity and Eliashberg equations (10 atoms, 108 k-points, 4-point q-mesh, 2,048-point fine k- and q-mesh): 39 min on 60 vCPUs (Intel Xeon).", "Together these used 39 vCPU-hours."]}}